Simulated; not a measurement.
{"formula": "ScRu", "space_group": "Pm-3m", "property": "relaxed structure and ground state", "method": {"name": "revPBE", "program": "dft", "in_general": "The crystal is relaxed with density functional theory in a plane-wave PAW code, using revPBE, a GGA functional, with spin. DFT starts from a learned potential's guess (PET-MAD or PET-OMat) where that lies near the starting structure, and from the starting structure too where the guess goes far. A few collinear magnetic orders are tried wherever a moment survives, and the relaxation keeps the starting symmetry unless such an order lowers it. All this is at 0 K, for perfectly ordered crystals, without zero-point energy, spin–orbit coupling, a Hubbard U or long-range dispersion forces."}, "values": {"volume_Å3_per_atom": 16.86, "density_g_per_cm3": 7.19, "formation_energy_eV_per_atom": -0.494, "band_gap_eV": 0.0, "magnetic_order": "none"}, "structure": {"cell": {"a": 3.23}, "sites": [["Sc", "1a", 0, 0, 0], ["Ru", "1b", 0.5, 0.5, 0.5]], "relaxed_in": "revPBE", "starting_structure": "a measured one from the Crystallography Open Database", "before_relaxation": {"space_group": "Pm-3m", "cell": {"a": 3.203}, "sites": [["Sc", "1a", 0, 0, 0], ["Ru", "1b", 0.5, 0.5, 0.5]]}}, "measured": ["Measured at an unlisted temperature: a = 3.203 Å (Transactions of the Metallurgical Society of AIME 224, 1082, 1962; COD 1523180). The relaxed volume is 2.5% larger."], "notes_on_the_results": {"notes": ["Relaxed ScRu: space group Pm-3m, 2 atoms in the primitive cell, 16.86 Å³ per atom, 7.19 g/cm³", "Neighbours: Sc has 8 Ru at 2.80 Å and 6 Sc at 3.23 Å. Ru has 8 Sc at 2.80 Å and 6 Ru at 3.23 Å.", "Formation energy: −0.494 eV per atom, from hcp Sc (space group P6_3/mmc, ferromagnetic in revPBE, unlike the real metal) and hcp Ru (space group P6_3/mmc).", "Magnetism: no moments. No lower state came from starting with parallel or opposed spins.", "Band gap (revPBE): none, so it is a metal. The density of states at the Fermi level, averaged over about 0.1 eV, is 1.00 per eV per atom."]}, "run_times": {"this_calculation": ["revPBE single point, 13 runs: from 1 s (2 atoms, 256 k-points, spin-polarised) to 29 s (4 atoms, 1,024 k-points, spin-polarised, light settings) on 4 vCPUs (Intel Xeon), summing to 97 s.", "revPBE relaxation, 2 runs (2 atoms): 6 s (2,916 k-points, 5 steps) and 9 s (6,912 k-points, 4 steps) on 4 vCPUs (Intel Xeon).", "revPBE single point with band energies (2 atoms, 1,372 k-points, bands at 231 k-points): 2 s on 4 vCPUs (Intel Xeon).", "Together these used 7.6 vCPU-minutes."]}}